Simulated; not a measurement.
{"conductor": "Ir (fcc)", "boundary": "Σ5 (310)[001] symmetric tilt boundary", "disorientation_deg": 36.9, "guest": "W", "series": ["The resistance that guests add to the Σ5 (310)[001] symmetric tilt boundary of Ir (fcc)", "The resistance that W adds to conductors' grain boundaries"], "method": "Landauer transmission at zero bias between two semi-infinite perfect crystals, from plane-wave PAW DFT in our DFT code, in r²SCAN, PBEsol, LAK (the meta-GGA of Lebeda, Aschebrock and Kümmel) and PBEsol+SOC (with spin–orbit coupling), all on one structure. The junction's potential comes from a slab of 82 atoms, with about 15 Å or more of each crystal, k-points that span 38 Å or more, a Gaussian smearing of 0.1 eV and no search for lower electronic states. Each crystal's potential comes from a bulk run of its own. The plane waves fade out smoothly around 570 eV in r²SCAN, 330 eV in PBEsol, 570 eV in LAK and 330 eV in PBEsol+SOC. The conductance per area, G, is averaged over the electrons' energies at 300 K, with the atoms at rest, and is summed over 747 inequivalent k-points in r²SCAN, which the program refined. With G₁ and G₂ the perfect crystals' ballistic conductances, the specific resistance is 1/G − (1/G₁ + 1/G₂)/2, a formula that takes the arriving electrons' directions to be randomised. 1 fΩ m² is 10⁻¹⁵ Ω m². Those sizes and methods are of the cell with 4.28 guests per nm². The clean boundary has the same cutoffs, in its own repeat.", "structure_found_by": "The clean boundary is flat, ordered and at 0 K. 1,660 trials on interatomic potentials, ranked by the learned potential PET-MAD, proposed its forms. r²SCAN relaxed the best in a periodic bicrystal, whose boundaries are about 14 Å apart, and this is the lowest that ended soundly, or the simplest that ties with it. It was then set between two perfect crystals at r²SCAN's lattice, which were held at the offset of that bicrystal's grains, and r²SCAN relaxed the 20 Å between them again, in a slab with about 7 Å or more of each. At 1.07 guests per nm², a learned potential proposed the guest's sites, r²SCAN relaxed 6 of them, and the lowest sound one was taken. Each denser cell starts from that site in a smaller repeat, with no new search, so it needn't be the lowest form at its coverage, and whether it would form wasn't calculated. Every cell was relaxed as a bicrystal with guests at one of its two boundaries, whose grains could part and slide, and then between perfect crystals as the clean one was. The guests are an ordered array, and not a random one. The dilute guest had no moment over 0.1 μB, so no cell has spin.", "tests": "On 15 ordered grain boundaries in 11 conductors, 25 Å of each crystal in the slab changed the resistance by at most 0.5%. Relaxing a region about 10 Å thicker around each of those boundaries changed its resistance by at most 2%. As a second code, SIESTA with TBtrans repeated 200 of our smaller ordered boundaries in PBEsol, on the same structures and by the same formula. Of those, 95 had a guest, and 183 were drawn at random. It gave no result on 2 more. Our DFT code's whole resistance differed from SIESTA's by a median 1.3%, and by at most 20%. In seven null tests, in which the guest was the host's own atom in a shaken supercell, the resistance came within 1.5% of the clean boundary's, and our margin for a real change is twice that. Without the refined run, what the guests add in the main method moved by a median 0.2% of the clean boundary's resistance, and by at most 3%, in 51 cells of 19 cases. A null test at copper's coherent twin was then 3.6% off, so without that run the margin is 7% at a boundary that reflects under a tenth.", "lab_check": "We found no usable measurement of what a known amount of an impurity adds to a boundary's resistance. On elemental metals' clean boundaries this method missed its lab check, as in earlier studies, since real polycrystals resisted up to several times as much.", "the_dilute_site": {"about": "In r²SCAN, PBEsol and RPBE, on r²SCAN's structures, scaled to each method's lattice, at a fixed length and at 0 K. A negative energy favours the boundary over the guest's lowest site in the bulk. In 20 tests, twice the area moved such an energy by about 0.04 eV on average (3 to 6% of the mean size), and by 0.2 eV at most. The lab check above isn't of these energies.", "sort": "in place of Ir", "distance_from_the_boundary's_plane_A": 3.46, "segregation_energy_eV": {"r²SCAN": -0.32, "PBEsol": -0.31, "RPBE": -0.29}}, "by_coverage": [{"guests_per_nm2": 1.07, "guests'_spacing_along_their_rows_and_between_those_A": [9.8, 9.5], "doubts": ["Some of these results are doubtful; see the notes after them."], "results": {"r²SCAN": {"specific_resistance_fOhm_m2": 0.833, "conductance_per_fOhm_m2": 0.7564, "perfect_crystal's_ballistic_conductance_per_fOhm_m2": 2.04, "percent_of_channels_reflected": 63.0, "program's_estimate_of_the_k_sum's_error_in_the_conductance_percent": 0.8}, "PBEsol": {"specific_resistance_fOhm_m2": 0.828, "conductance_per_fOhm_m2": 0.7613, "perfect_crystal's_ballistic_conductance_per_fOhm_m2": 2.06, "percent_of_channels_reflected": 63.0, "program's_estimate_of_the_k_sum's_error_in_the_conductance_percent": 0.9}, "LAK": {"specific_resistance_fOhm_m2": 0.865, "conductance_per_fOhm_m2": 0.7342, "perfect_crystal's_ballistic_conductance_per_fOhm_m2": 2.01, "percent_of_channels_reflected": 63.5, "program's_estimate_of_the_k_sum's_error_in_the_conductance_percent": 0.9}, "PBEsol+SOC": {"specific_resistance_fOhm_m2": 0.865, "conductance_per_fOhm_m2": 0.7259, "perfect_crystal's_ballistic_conductance_per_fOhm_m2": 1.95, "percent_of_channels_reflected": 62.8, "program's_estimate_of_the_k_sum's_error_in_the_conductance_percent": 0.9}}, "clean_boundary's_specific_resistance_fOhm_m2": {"r²SCAN": 0.789, "PBEsol": 0.784, "LAK": 0.82, "PBEsol+SOC": 0.826}, "added_resistance_fOhm_m2": {"r²SCAN": 0.044, "PBEsol": 0.044, "LAK": 0.046, "PBEsol+SOC": 0.04}, "added_as_percent_of_the_clean": {"r²SCAN": 6, "PBEsol": 6, "LAK": 6, "PBEsol+SOC": 5}, "agreement": "All 4 methods with a value have it raise the resistance, by 5% to 6%.", "in_r²SCAN": {"guest's_neighbours_within_1.25_times_its_shortest_bonds_A": {"Ir": [2.62, 2.62, 2.67, 2.68, 2.7, 2.7, 2.72, 2.72, 2.76, 2.76, 2.76, 2.77]}, "widening_over_the_clean_boundary_A": 0.0, "grains'_slide_from_the_start_A": 0.0, "largest_change_in_a_distance_under_3.5_A_from_the_start_A": 0.01, "guest's_Bader_charge_e": 1.4}, "notes_on_the_results": {"doubts": ["In r²SCAN and PBEsol and LAK and PBEsol+SOC this cell or the clean one lacks the second, refined self-consistent run, so their difference is less sure.", "In the transmission's longer slab r²SCAN leaves a force of 0.11 eV/Å on a relaxed atom."]}}, {"guests_per_nm2": 4.28, "guests'_spacing_along_their_rows_and_between_those_A": [3.8, 6.1], "doubts": ["Some of these results are doubtful; see the notes after them."], "results": {"r²SCAN": {"specific_resistance_fOhm_m2": 0.973, "conductance_per_fOhm_m2": 0.6837, "perfect_crystal's_ballistic_conductance_per_fOhm_m2": 2.04, "percent_of_channels_reflected": 66.5, "program's_estimate_of_the_k_sum's_error_in_the_conductance_percent": 0.8}, "PBEsol": {"specific_resistance_fOhm_m2": 0.959, "conductance_per_fOhm_m2": 0.6921, "perfect_crystal's_ballistic_conductance_per_fOhm_m2": 2.06, "percent_of_channels_reflected": 66.3, "program's_estimate_of_the_k_sum's_error_in_the_conductance_percent": 0.8}, "LAK": {"specific_resistance_fOhm_m2": 1.01, "conductance_per_fOhm_m2": 0.6629, "perfect_crystal's_ballistic_conductance_per_fOhm_m2": 2.02, "percent_of_channels_reflected": 67.1, "program's_estimate_of_the_k_sum's_error_in_the_conductance_percent": 0.8}, "PBEsol+SOC": {"specific_resistance_fOhm_m2": 1.01, "conductance_per_fOhm_m2": 0.6553, "perfect_crystal's_ballistic_conductance_per_fOhm_m2": 1.95, "percent_of_channels_reflected": 66.4, "program's_estimate_of_the_k_sum's_error_in_the_conductance_percent": 0.9}}, "clean_boundary's_specific_resistance_fOhm_m2": {"r²SCAN": 0.789, "PBEsol": 0.784, "LAK": 0.82, "PBEsol+SOC": 0.826}, "added_resistance_fOhm_m2": {"r²SCAN": 0.184, "PBEsol": 0.175, "LAK": 0.193, "PBEsol+SOC": 0.187}, "added_as_percent_of_the_clean": {"r²SCAN": 23, "PBEsol": 22, "LAK": 24, "PBEsol+SOC": 23}, "agreement": "All 4 methods with a value have it raise the resistance, by 22% to 24%.", "in_r²SCAN": {"guest's_neighbours_within_1.25_times_its_shortest_bonds_A": {"Ir": [2.62, 2.62, 2.68, 2.68, 2.7, 2.7, 2.72, 2.72, 2.73, 2.75, 2.75, 2.76]}, "widening_over_the_clean_boundary_A": 0.02, "grains'_slide_from_the_start_A": 0.01, "largest_change_in_a_distance_under_3.5_A_from_the_start_A": 0.04, "guest's_Bader_charge_e": 1.4}, "notes_on_the_results": {"doubts": ["In r²SCAN and PBEsol and LAK and PBEsol+SOC this cell or the clean one lacks the second, refined self-consistent run, so their difference is less sure.", "In the transmission's longer slab r²SCAN leaves a force of 0.11 eV/Å on a relaxed atom."]}}], "the_boundary": {"about": "In r²SCAN, for the clean boundary in the periodic bicrystal. A bond joins atoms within 3.28 Å. An atom is disturbed if its neighbours lie, as a root mean square, over a tenth of the shortest bond from their places in either grain.", "lattice_constants_A": [3.845, 3.845, 3.845], "energy_J_m2": 1.66, "excess_volume_A3_per_A2": 0.41, "repeat's_area_A2": 23.4, "the_boundary's_plane_is": "a glide plane", "disturbed_atoms_per_nm2": 34.2, "net_bonds_missing_per_nm2": 25.7, "shortest_distances_A": {"bicrystal": {"Ir–Ir": 2.5}, "bulk": {"Ir–Ir": 2.72}}}, "structure_at_4.28_guests_per_nm2": {"guest's_place_among_the_atoms_between_counted_from_0": 10, "repeat_in_the_plane_A": [[3.845, 0.0, 0.0], [0.0, 6.0794, 0.0]], "lower_crystal": {"fills_the_heights_below_A": 3.849, "vectors_A": [[-3.845, 0.0, 0.0], [0.0, -6.0794, 0.0], [1.9225, -1.8238, 0.6079]], "atoms_A": [["Ir", 0.962, 0.585, 7.193]]}, "atoms_between_A": [["Ir", 2.885, 3.624, 4.152], ["Ir", 0.962, 1.808, 4.767], ["Ir", 2.884, 6.058, 5.36], ["Ir", 0.962, 4.232, 5.979], ["Ir", 2.884, 2.388, 6.57], ["Ir", 0.962, 0.582, 7.191], ["Ir", 2.884, 4.812, 7.81], ["Ir", 0.962, 3.017, 8.438], ["Ir", 2.884, 1.233, 9.027], ["Ir", 0.962, 5.435, 9.595], ["W", 2.884, 3.64, 10.307], ["Ir", 0.962, 1.822, 10.864], ["Ir", 2.884, 6.057, 11.471], ["Ir", 0.961, 4.252, 11.982], ["Ir", 2.884, 2.454, 12.709], ["Ir", 0.961, 0.507, 13.2], ["Ir", 0.961, 3.532, 14.4], ["Ir", 2.883, 5.467, 14.892], ["Ir", 0.96, 1.195, 15.607], ["Ir", 2.883, 3.046, 16.117], ["Ir", 0.96, 4.84, 16.706], ["Ir", 2.883, 0.61, 17.334], ["Ir", 0.96, 2.422, 17.986], ["Ir", 2.883, 4.238, 18.561], ["Ir", 0.96, -0.012, 19.155], ["Ir", 2.883, 1.804, 19.775], ["Ir", 0.96, 3.641, 20.397], ["Ir", 2.883, 5.448, 20.983], ["Ir", 0.96, 1.203, 21.602], ["Ir", 2.882, 3.026, 22.207], ["Ir", 0.96, 4.855, 22.823], ["Ir", 2.882, 0.595, 23.418]], "upper_crystal": {"fills_the_heights_above_A": 23.728, "vectors_A": [[3.845, 0.0, 0.0], [0.0, 6.0794, 0.0], [-1.9225, 1.8238, 0.6079]], "atoms_A": [["Ir", 2.882, 5.461, 20.992]]}}, "run_times": ["r²SCAN relaxation between two leads, in our DFT code (56 atoms): 14 s on one H200.", "r²SCAN relaxation of a bicrystal and its third vector, in our DFT code (176 atoms): 27 s on one H100.", "r²SCAN relaxation of a bicrystal and its third vector, in our DFT code (176 atoms): 140 s on 32 vCPUs (AMD EPYC 9755).", "r²SCAN relaxation between two leads, in our DFT code (224 atoms): 55 s on one H100.", "r²SCAN transmission in our DFT code, 2 runs (82 to 328 atoms): 80 to 767 s each on one H100.", "PBEsol transmission in our DFT code, 2 runs (82 to 328 atoms): 59 to 471 s each on one H100.", "LAK transmission in our DFT code, 2 runs (82 to 328 atoms): 84 to 785 s each on one H100.", "PBEsol+SOC transmission in our DFT code, 3 runs (82 to 328 atoms): 127 to 5,665 s each on one H100.", "r²SCAN transmission in our DFT code (82 atoms): 663 s on 32 vCPUs (AMD EPYC 9755).", "PBEsol transmission in our DFT code (82 atoms): 243 s on 32 vCPUs (AMD EPYC).", "LAK transmission in our DFT code (82 atoms): 2,037 s on 32 vCPUs (Intel Xeon).", "r²SCAN relaxation of a bicrystal and its third vector, in our DFT code, 2 runs (44 atoms): 36 to 137 s each on 16 vCPUs (AMD EPYC, Intel Xeon).", "r²SCAN relaxation between two leads, in our DFT code (56 atoms): 102 s on 32 vCPUs (AMD EPYC)."]}